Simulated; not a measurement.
{"formula": "Li4Al3Ge3O12I", "space_group": "P-43n", "property": "vacancy", "of": {"defect": "O vacancy", "charge": 0}, "method": {"name": "r²SCAN supercell, relaxed in a fixed cell", "program": "dft", "known_error": "In 25 pure metals the vacancy's energy was 0.3 eV from the measured one on average and up to 1.1 eV off, and O's in twelve oxides 0.8 eV and up to 1.9; no alloy or metallic compound was checked, and of magnetic compounds only two oxides, whose O vacancies were 0.3 and 0.9 eV too high."}, "notes": ["It is in a supercell of 92 atoms that repeats every 12.3 Å.", "In the compound the chemical potential of O is at most its element's, and wherever it is lower, the vacancy costs less by as much.", "Only the neutral defect was calculated, though in a crystal with a gap a charged one may cost less.", "The values leave out spin–orbit coupling.", "The remaining notes are on the crystal's structure and ground state.", "The gap in r²SCAN is typically 20 to 30% too narrow, by our tests.", "With spin–orbit coupling a gap in r²SCAN is usually too narrow, so it needn't be nearer the real one than the gap without."], "caution": "The crystal's structure or ground state is in some doubt; see the notes after the results.", "values": {"formation_energy_with_its_atom_put_in_its_element_eV": 4.51, "the_same_with_no_atom_moved_eV": 5.46, "element_as": "O₂ molecules", "change_of_net_moment_muB": 0.0}, "structure": {"cell": {"a": 8.725}, "sites": [["Li", "8e", 0.1897, 0.1897, 0.1897], ["Al", "6c", 0.25, 0.5, 0], ["Ge", "6d", 0.25, 0, 0.5], ["O", "24i", 0.0926, 0.3602, 0.6404], ["I", "2a", 0, 0, 0]], "relaxed_in": "r²SCAN", "starting_structure": "a calculated one from the Materials Project"}, "ground_state": {"method": "r²SCAN", "program": "dft", "energy_above_hull_meV_per_atom": 0, "magnetic_order": "none"}, "notes_on_the_results": {"notes": ["Relaxing moves the nearest atoms: 1 Ge by 0.30 Å inwards; 1 Al by 0.10 Å inwards; 1 Li by 0.52 Å outwards. The only distance that shortens by 0.4 Å or more, to under 3.6 Å, is Al–Ge, from 3.08 to 2.56 Å.", "The crystal's gap in r²SCAN is 3.91 eV, and the vacancy leaves no level deep in it, and no free electrons or holes. Its filled levels lie in the valence band or near it, so any electrons that it frees lie that low, which doesn't rule out a deep donor.", "A learned potential (PET-OMat) gave DFT its first guess, and found no other low minimum by pushing the atoms around this vacancy. From the undistorted crystal, DFT reached the same energy.", "The remaining notes are on the crystal's structure and ground state.", "The competing phase LiI in space group P6_3mc has its ions in tetrahedra, and isn't the usual form, which is rock salt.", "The ground state's band edges weren't searched for again with spin–orbit coupling, so its gap with that may be too wide."]}, "run_times": {"this_property": ["The learned potential PET-OMat, relaxations of a supercell with a vacancy (91 atoms, 1 defect position): 90 s on 16 vCPUs (AMD EPYC).", "r²SCAN relaxation in a fixed cell, 3 runs (2×2×2 k-mesh): from 33 s (92 atoms, 6 steps) to 67 s (91 atoms, 7 steps) on 16 vCPUs, summing to 2.3 min.", "r²SCAN single point, 6 runs (91 atoms): from 29 s (2×2×2 k-mesh) to 2.2 min (16 k-points) on 16 vCPUs, summing to 5.7 min.", "r²SCAN single point, 2 runs (46 atoms): 20 s (16 k-points) and 22 s (32 k-points) on 4 vCPUs (AMD EPYC).", "Together these used 2.6 vCPU-hours.", "Its runs, timed or not, include those on the perfect crystal, but not any shared ones behind its element's energy."]}}